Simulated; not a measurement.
{"formula": "C7H7N2O8Pr", "space_group": "P-1", "property": "band gap", "method": {"name": "HSE06, without phonons or spin–orbit coupling", "program": "our DFT code"}, "notes": ["Real 4f levels can lie within the gap, and absorb light below it.", "Coordinates of k are in the reciprocal axes of the conventional cell.", "The remaining notes are on the crystal's structure and ground state.", "Pr is calculated as trivalent, with its 4f electrons held in the core, so their moment and levels are left out. Its PAW file is pslibrary's, regenerated with an added f projector that was set by agreement with VASP.", "Pr's filled 4f level can really lie above the anions' bands, and narrow the gap greatly. Pr₂O₃'s measured optical gap is 3.9 eV (quoted by Boust et al., arXiv:2110.00400), while in our test HSE06 gave 5.3 with Pr's 4f shell frozen."], "structure": {"cell": {"a": 7.819, "b": 8.597, "c": 8.669, "alpha": 115.4, "beta": 100.06, "gamma": 97.36}, "sites": [["Pr", "2i", 0.1612, 0.4187, 0.1772], ["C", "2i", 0.0723, 0.9945, 0.0711], ["C", "2i", 0.1093, 0.3452, 0.7518], ["C", "2i", 0.2275, 0.2208, 0.7466], ["C", "2i", 0.243, 0.0894, 0.5891], ["C", "2i", 0.4189, 0.1297, 0.9016], ["C", "2i", 0.4337, -0.0032, 0.7436], ["C", "2i", 0.4407, 0.5246, 0.5658], ["O", "2i", 0.0074, 0.3245, 0.6136], ["O", "2i", 0.0563, 0.849, 0.0755], ["O", "2i", 0.0783, 0.7033, 0.713], ["O", "2i", 0.1142, 0.467, 0.9035], ["O", "2i", 0.1927, 0.1301, 0.171], ["O", "2i", 0.2827, 0.5251, 0.5035], ["O", "2i", 0.3004, 0.7264, 0.2503], ["O", "2i", 0.4907, 0.4394, 0.2783], ["N", "2i", 0.3128, 0.2386, 0.903], ["N", "2i", 0.344, 0.9756, 0.5883], ["H", "2i", 0.0231, 0.7168, 0.6106], ["H", "2i", 0.1606, 0.6299, 0.6638], ["H", "2i", 0.1723, 0.075, 0.4624], ["H", "2i", 0.2278, 0.7744, 0.1853], ["H", "2i", 0.3243, 0.8138, 0.3773], ["H", "2i", 0.4935, 0.1501, 0.0289], ["H", "2i", 0.4787, 0.0915, 0.2567]], "relaxed_in": "r²SCAN+rVV10", "starting_structure": "a measured one from the Crystallography Open Database"}, "values": {"band_gap_eV": 4.42, "gap_type": "indirect", "valence_top_at": "zone-boundary point k = (0.5, 0, −0.5)", "conduction_bottom_at": "zone-boundary point k = (0, 0.5, −0.5)", "least_direct_gap_eV": 4.46, "least_direct_gap_at": "zone-boundary point k = (0, 0.5, −0.5)"}, "ground_state": {"method": "r²SCAN+rVV10", "program": "our DFT code", "energy_above_hull_meV_per_atom": 147, "band_gap_eV": 3.15, "magnetic_order_without_4f_moments": "none"}, "notes_on_the_results": {"on_the_method": {"known_error": "In our tests on crystals other than halides to which it gave 4 to 6 eV, HSE06 missed 14 measured band gaps by 0.4 eV on average, nearly always too narrow, and 28 edges of absorption by as much, either way."}}, "run_times": {"this_property": ["Our DFT code, HSE06 single point with band energies (50 atoms, 18 k-points, bands at 7 k-points): 4.3 min on 32 vCPUs (AMD EPYC)."]}}